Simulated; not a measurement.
{"formula": "Ca12Al14O33", "space_group": "I-4", "property": "a first look at the phonon spectrum and its stability", "method": {"name": "harmonic phonons in a learned potential, starting from the crystal as relaxed in r²SCAN", "program": "the learned potential PET-OMAD", "settings": {"potential": "PET-OMAD"}, "run_in": "PET-OMAD", "by_quantity": ["standard entropy: PET-OMAD, harmonic, on a structure that the potential relaxed and DFT didn't, at 298 K", "heat capacity: PET-OMAD, harmonic, at constant volume, on a structure that the potential relaxed and DFT didn't, at 298 K", "highest phonon at Γ without LO–TO splitting: PET-OMAD, harmonic, on a structure that the potential relaxed and DFT didn't"], "in_general": "The potential, and not DFT, relaxes the crystal. Force constants come from moving each atom in a supercell. A potential has no electric fields or spins, so the LO–TO splitting is missing. In PET-MAD, 14 of 217 non-magnetic crystals known at room temperature have imaginary modes, and nine in ten of the stable ones' entropies lie within 8% of measured ones (CRC Handbook; Robie and Hemingway, 1995). The potential gives the forces, and no DFT is run. Our own scripts relax the crystal, and find the force constants and frequencies at the calculated wavevectors. phonopy interpolates, and the scripts sum over its modes.", "caveats": ["The real crystal has an extra oxide ion in a sixth of its cages, at random. This is an ordered model of it."]}, "notes": ["Dispersion: the lowest and highest modes' frequencies in cm⁻¹ along three lines from Γ, in the reciprocal axes of the conventional cell, up to the wave that doubles the primitive cell. A point with * is interpolated."], "values": {"has_no_imaginary_phonon_by_a_learned_potential": true, "lowest_optical_phonon_at_Γ_(negative_if_imaginary)_by_a_learned_potential_in_cm⁻¹": 61, "highest_phonon_at_Γ_without_the_LO_shift_by_a_learned_potential_in_cm⁻¹": 904, "lowest_phonon_among_the_waves_that_double_the_cell_(negative_if_imaginary)_by_a_learned_potential_in_cm⁻¹": 71, "most_imaginary_phonon_(negative_or_0_if_there_is_none)_by_a_learned_potential_in_cm⁻¹": 0, "top_of_the_phonon_spectrum_by_a_learned_potential_in_cm⁻¹": 906, "mean_phonon_frequency_by_a_learned_potential_in_cm⁻¹": 401, "ratio_of_the_lowest_phonon_gap's_upper_edge_to_its_lower_(1_if_there_is_no_gap)_by_a_learned_potential": 1.08, "zero-point_energy_by_a_learned_potential_in_meV_per_atom": 74.6, "vibrational_entropy_at_298_K_by_a_learned_potential_in_J/(K·mol_of_atoms)": 17.8, "harmonic_heat_capacity_at_298_K_by_a_learned_potential_in_J/(K·mol_of_atoms)": 18.1}, "structure": {"cell": {"a": 12.002, "c": 11.903}, "sites": [["Ca", "4e", 0, 0, 0.3213], ["Ca", "4f", 0, 0.5, 0.5144], ["Ca", "8g", 0.1113, 0.2468, 0.1227], ["Ca", "8g", 0.1352, 0.7543, 0.6232], ["Al", "2a", 0, 0, 0], ["Al", "2c", 0, 0.5, 0.25], ["Al", "8g", 0.0165, 0.7692, 0.8567], ["Al", "8g", 0.0181, 0.7304, 0.3925], ["Al", "8g", 0.1259, 0.2504, 0.6256], ["O", "2b", 0, 0, 0.5], ["O", "8g", 0.0353, 0.192, 0.7232], ["O", "8g", 0.0373, 0.308, 0.5249], ["O", "8g", 0.058, 0.5972, 0.3411], ["O", "8g", 0.0594, 0.8932, 0.9207], ["O", "8g", 0.0675, 0.3181, 0.9364], ["O", "8g", 0.0691, 0.1938, 0.3068], ["O", "8g", 0.1473, 0.7114, 0.816], ["O", "8g", 0.1534, 0.7797, 0.4273]], "relaxed_in": "r²SCAN", "starting_structure": "a calculated one from the Alexandria database"}, "notes_on_the_results": {"notes": ["Harmonic phonons in the learned potential PET-OMAD, which learned PBEsol, from moving each atom in a supercell at least 11 Å across. The potential itself relaxed the crystal, to 14.53 Å³ per atom, and every value here is for that structure, which DFT didn't relax. The potential has no electric fields, so a polar insulator's LO–TO splitting is missing, and the top of its spectrum may be too low.", "Stability: no mode is imaginary at the wavevectors that were calculated, and the interpolation finds none between them, though it can miss a weak instability to a uniform strain.", "At Γ the optical modes are at 61 (×2), 80, 84 (×2), 103, 119 (×2), 130, 133 (×2), 138, 141, 147 (×2), 151, 152, 153 (×3), 156, 162 (×2), 167, 168, 169 (×2), 172, 175, 177 (×2), 179, 179, 179, 186 (×2), 198 (×3), 200, 209 (×2), 213, 216 (×2), 228, 229 (×2), 231, 232, 238, 239, 241 (×2), 242, 249, 252 (×2), 254 (×2), 255, 259, 261, 262 (×2), 267, 268, 270 (×2), 277, 282, 283 (×2), 283, 290, 296 (×2), 299, 303 (×3), 310, 319, 326 (×2), 329, 334, 335 (×2), 339, 342, 345 (×2), 359, 363 (×2), 369, 371, 379 (×2), 383, 389, 392, 394 (×2), 396, 400 (×2), 405, 417, 420 (×2), 421, 424, 427, 435 (×2), 489 (×2), 496, 502, 504, 523, 545, 554 (×2), 557, 558, 568 (×2), 578, 586 (×2), 589, 597 (×2), 599, 611, 613, 617, 630 (×2), 747, 757 (×2), 759, 790, 791 (×2), 795, 800 (×2), 801, 814 (×2), 819, 829 (×2), 831, 831, 831, 848, 852, 856 (×2), 856, 865, 870 (×2), 884, 888, 899 (×2) and 904 cm⁻¹. The whole spectrum's top is 906 cm⁻¹.", "On the zone's boundary, where a wave doubles the cell, the lowest mode at each point is 71 cm⁻¹ at q = (0, 0, 1). The softest has 67% of its kinetic energy on O, 19% on Al and 14% on Ca. O moves furthest. Here q is in the reciprocal axes of the conventional cell.", "Branches, with each element's share of their kinetic energy: 120 from 0 to 447 cm⁻¹ (53% O, 30% Ca, 18% Al); 6 from 481 to 524 cm⁻¹ (60% O, 38% Al); 19 from 539 to 638 cm⁻¹ (52% Al, 46% O); 4 from 747 to 772 cm⁻¹ (61% O, 39% Al); 28 from 786 to 906 cm⁻¹ (74% O, 26% Al). The widest gap between them spans 109 cm⁻¹. The lowest gap runs from 447 to 481 cm⁻¹, and the frequency of its upper edge is 1.08 times that of its lower edge.", "The mean frequency is 401 cm⁻¹. By element it is 211 for Ca, 474 for Al and 440 for O. At 298 K the root-mean-square displacement along one axis, averaged over all directions, is 0.089 Å for Ca, 0.076 Å for Al and 0.101 Å for O.", "The zero-point energy is 74.6 meV per atom, and the vibrational free energy, with it, is 50 meV per atom at 298 K, −30 at 600 K and −190 at 1000 K. At 298 K the entropy is 17.8 and the heat capacity at constant volume 18.1 J/(K·mol of atoms), which is 73% of 3R. These leave out anharmonicity, thermal expansion and any part of the electrons or spins.", "Along (ζ, 0, 0), ζ = 0: 0 (×3), 61 (×2), 80, 84 (×2), 103, 119 (×2), 130, 133 (×2), 138, 141, 147 (×2), 151, 152, 153 (×3), 156, …, 870 (×2), 884, 888, 899 (×2), 904; ζ = 1/2*: 55, 56, 69, 72, 79, 83, 88, 89, 107, 110, 111, 116, 118, 121, 128, …, 884, 890, 897, 900, 905; ζ = 1: 71 (×2), 80, 88 (×2), 95, 98, 99, 104 (×2), 108, 111 (×2), 116 (×2), 122 (×2), 148 (×2), 150, 153 (×2), 159, …, 881, 882, 892, 893, 897 (×3).", "Along (ζ, ζ, 0), ζ = 0: as above; ζ = 1/4*: 30, 40, 58, 67, 73, 82, 84, 88, 106, 110, 115, 120, 125, 127, 130, …, 884, 888, 898, 901, 904; ζ = 1/2*: 55, 66, 69, 75, 76, 84, 89, 92, 96, 111, 112, 118, 120, 122, 124, …, 884, 885, 898, 903, 905.", "Along (0, 0, ζ), ζ = 0: as above; ζ = 1/2*: 53 (×2), 73 (×2), 76, 80, 83 (×2), 108, 110, 114 (×2), 125, 127 (×2), 136 (×2), 136, 138, 145 (×2), 154 (×2), …, 874 (×2), 884, 893, 898 (×2), 905; ζ = 1: 71 (×2), 80, 88 (×2), 95, 98, 99, 104 (×2), 108, 111 (×2), 116 (×2), 122 (×2), 148 (×2), 150, 153 (×2), 159, …, 881, 882, 892, 893, 897 (×3)."]}, "run_times": {"this_calculation": ["The learned potential PET-OMAD, relaxation, and finite-displacement phonons in a supercell (118 atoms, 354 displacements): 85 s on 16 vCPUs (AMD EPYC).", "phonopy, phonon spectrum and thermal properties from given force constants (59 atoms): 3 s on 4 vCPUs (AMD EPYC).", "phonopy, phonon dispersion from given force constants (59 atoms): 1 s on 4 vCPUs (AMD EPYC).", "Together these used 23 vCPU-minutes."]}}